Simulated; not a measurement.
{"formula": "Ca2RhIrGe2", "space_group": "Ibam", "property": "relaxed structure and formation energy", "method": {"name": "r²SCAN", "program": "dft", "known_error": "On alloys and other crystals with few anions or none in our tests, it missed measured formation enthalpies by 0.05 eV per atom and volumes by 1.5% on average. Its competing phases and elements may have used any of our builds. Put on one zero, their energies agreed within 0.13 meV per atom in nine of ten, but about one magnetic run in fifty ended in another state."}, "notes": ["A learned potential took the relaxation's first steps, and DFT finished it. No distortion of lower symmetry was looked for, except any that an order of spins or orbitals brings, so the crystal may be unstable against one.", "The values with spin–orbit coupling rest on a further run, with no atom moved. All the others leave it out.", "The hull is built from a list of measured and predicted phases of these elements, in the same method. Most of those were relaxed by a learned potential and then loosely by DFT, which in a few left the potential's cell as it was.", "In our tests the cohesive energies of 22 transition metals missed by 0.4 eV per atom on average, and a compound carries its elements' errors in proportion.", "The states at the Fermi level are averaged over about 0.1 eV.", "The formation energy is relative to fcc Ca, fcc Rh, fcc Ir and diamond Ge.", "Our list of phases has no other structure of this formula, so none was compared."], "structure": {"cell": {"a": 5.923, "b": 13.826, "c": 5.921}, "sites": [["Ca", "8j", 0.2474, 0.1615, 0], ["Rh", "4a", 0, 0, 0.25], ["Ir", "4b", 0.5, 0, 0.25], ["Ge", "8j", 0.2479, 0.4, 0]], "relaxed_in": "r²SCAN", "before_relaxation": {"source": "a calculated one from the Alexandria database", "space_group": "Ibam", "cell": {"a": 5.958, "b": 13.927, "c": 5.955}, "sites": [["Ca", "8j", 0.2475, 0.1625, 0], ["Rh", "4a", 0, 0, 0.25], ["Ir", "4b", 0.5, 0, 0.25], ["Ge", "8j", 0.2478, 0.399, 0]]}}, "values": {"formation_energy_eV_per_atom": -0.778, "energy_above_hull_meV_per_atom": 31, "cohesive_energy_eV_per_atom": 4.86, "band_gap_eV": 0.0, "states_at_fermi_level_per_eV_per_atom": 0.47, "unenhanced_sommerfeld_coefficient_mJ_per_K2_per_mol_of_atoms": 1.1, "density_g_per_cm3": 7.13, "volume_Å3_per_atom": 20.2, "magnetic_order": "none", "formation_energy_with_spin_orbit_eV_per_atom": -0.77, "band_gap_with_spin_orbit_eV": 0.0, "states_at_fermi_level_with_spin_orbit_per_eV_per_atom": 0.48, "dimensions_of_bonding": 3, "is_polar": false, "nearest_neighbours_Å": {"Ir–Ge": 2.5, "Rh–Ge": 2.52, "Ca–Rh": 3.05}, "neighbours": {"Ca": "2 Rh at 3.05 Å, 2 Ir at 3.07 Å, 6 Ge (4 at 3.08, 1 at 3.30 and 1 at 3.62 Å) and 4 Ca at 3.84 Å", "Rh": "4 Ge at 2.52 Å, 2 Rh at 2.96 Å, 2 Ir at 2.96 Å and 4 Ca at 3.05 Å", "Ir": "4 Ge at 2.50 Å, 2 Ir at 2.96 Å, 2 Rh at 2.96 Å and 4 Ca at 3.07 Å", "Ge": "2 Ir at 2.50 Å, 2 Rh at 2.52 Å and 5 Ca (4 at 3.08 and 1 at 3.30 Å) [1 more Ca at 3.62 Å]"}, "lowest_mixture_of_other_formulas": [{"formula": "Ca3Ir2Ge2", "space_group": "Pbcm", "share_of_atoms": 0.583, "formation_energy_eV_per_atom": -0.767, "structure_is_from": "Alexandria"}, {"formula": "CaRh2Ge2", "space_group": "I4/mmm", "share_of_atoms": 0.417, "formation_energy_eV_per_atom": -0.867, "structure_is_from": "the Materials Project"}], "energy_above_that_mixture_meV_per_atom": 31}, "notes_on_the_results": {"notes": ["No lower state came from starting with parallel spins."]}, "run_times": {"relaxation_and_ground_state": ["The learned potential PET-MAD, first guess at the structure, which DFT may not use (12 atoms): 12 s on 4 vCPUs (AMD EPYC).", "r²SCAN single point, 4 runs (12 atoms): from 21 s (36 k-points, spin-polarised) to 68 s (144 k-points, spin-polarised, light settings) on 4 vCPUs, summing to 2.5 min.", "r²SCAN single point (12 atoms, 432 k-points): 11 s on 16 vCPUs (AMD EPYC).", "r²SCAN relaxation, 2 runs (12 atoms): 14 s (147 k-points, 6 steps) and 15 s (432 k-points, 5 steps) on 16 vCPUs (AMD EPYC).", "r²SCAN single point with band energies (12 atoms, 200 k-points, bands at 169 k-points): 21 s on 16 vCPUs (AMD EPYC).", "r²SCAN single point with density of states (12 atoms, 75 k-points, 600-point k-mesh for the density of states): 11 s on 16 vCPUs (AMD EPYC).", "r²SCAN+SOC single point with density of states (12 atoms, 75 k-points, 600-point k-mesh for the density of states): 38 s on 16 vCPUs (AMD EPYC).", "Together these used 40 vCPU-minutes."]}}